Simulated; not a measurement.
{"formula": "W4FeIr5", "space_group": "P4/mmm", "property": "magnetic moments under pressure", "method": {"name": "r²SCAN, from cells of slightly less and more volume with the shape and atoms relaxed, at 0 K", "program": "dft", "known_error": "In our tests of r²SCAN on three strongly magnetic metals, the net moment's fall with pressure was within 12% of the measured one in two of them, but three times too small in YFe₂, and in 29 crystals whose d ln m/d ln V was 1 or more, another meta-GGA found no magnetic order in half, and typically differed by a factor of two in the rest."}, "notes": ["The values leave out spin–orbit coupling.", "The remaining notes are on the crystal's structure and ground state.", "r²SCAN puts the magnetic metals Cr, Fe and Co too low in energy beside many of their compounds, so one that has been made can seem unstable, most of all where that element is among its competing phases.", "r²SCAN can give a metal moments that are too large, or that the real one lacks, and can choose the wrong order."], "values": {"log_moment_slope_with_log_volume": 0.59, "hydrostatic_bulk_modulus_GPa": 334}, "structure": {"cell": {"a": 2.768, "c": 19.016}, "sites": [["W", "2g", 0, 0, 0.1924], ["W", "2g", 0, 0, 0.3974], ["Fe", "1a", 0, 0, 0], ["Ir", "1d", 0.5, 0.5, 0.5], ["Ir", "2h", 0.5, 0.5, 0.092], ["Ir", "2h", 0.5, 0.5, 0.2948]], "relaxed_in": "r²SCAN", "starting_structure": "a calculated one from the Alexandria database"}, "ground_state": {"method": "r²SCAN", "program": "dft", "energy_above_hull_meV_per_atom": 31, "magnetic_order": "antiferromagnetic"}, "notes_on_the_results": {"notes": ["With 2% less and more volume (steps of 0.02 in ln V), and the shape and atoms relaxed, in the same magnetic order, the pressure changes by +6.99 and −6.35 GPa, which is a bulk modulus of 334 GPa. Each 1% of volume changes a by 0.33% and c by 0.34%.", "The integral of the spin density's size, which is 0.38 μB per atom, changes by −1.24% when squeezed and by +1.12% when stretched, so d ln m/d ln V is 0.59."]}, "run_times": {"this_property": ["r²SCAN relaxation in a fixed cell, 5 runs (20 atoms, 324 k-points, spin-polarised): from 71 s (3 steps) to 2.0 min (5 steps) on 16 vCPUs (Intel Xeon), summing to 7.9 min."]}}